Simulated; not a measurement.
{"formula": "CaIn2F8", "space_group": "C2/m", "property": "point defect", "of": {"defect": "Ca on In's site"}, "method": {"name": "HSE06 supercell at one k-point, with the atoms held where r²SCAN left them after a search in PBEsol, and corrected for its size", "program": "VASP 6.6.1, with our DFT code for the band gap and the permittivities, and pydefect 0.10.1 for the correction"}, "notes": ["Charges from +1 to −1 were calculated, in a supercell of 88 atoms whose images lie 11.5 Å apart. There, at one mean-value k-point, away from Γ, VASP relaxed ten defect structures with PBEsol, and then, with r²SCAN, the best at each charge that the defect held. A relaxation stops, often at its first step in the second functional, once it is predicted to gain under 4 meV more in the first or 8 meV in the second, and that gain is counted. One that runs out of steps may have up to 50 meV left. The size correction (after Kumagai and Oba) uses a static permittivity of 5.0 to 10.6 by axis.", "Each charge's spin was chosen at a k-point that splits degenerate levels, and in PBEsol unless another came close there, so a higher one may be the true one. Only the nearest neighbours are listed, so longer bonds may be left out.", "The remaining notes are on the crystal's structure and ground state.", "The gap of a halide in r²SCAN is typically 25 to 35% too narrow, by our tests."], "caution": "Some of these results are doubtful; see the notes after them.", "values": {"host_band_gap_eV": 6.9, "stable_charges": null, "transition_levels": [{"charges": "+1/0", "above_valence_band_eV": null, "below_conduction_band_eV": null}, {"charges": "0/-1", "above_valence_band_eV": 1.8, "below_conduction_band_eV": 5.1}]}, "structure": {"cell": {"a": 8.886, "b": 6.689, "c": 5.512, "beta": 103.21}, "sites": [["Ca", "2a", 0, 0, 0], ["In", "4i", 0.3192, 0, 0.5561], ["F", "4i", 0.1883, 0, 0.811], ["F", "4i", 0.438, 0, 0.2683], ["F", "8j", 0.1433, 0.1921, 0.3206]], "relaxed_in": "r²SCAN", "starting_structure": "a calculated one from the Alexandria database"}, "ground_state": {"method": "r²SCAN", "program": "our DFT code", "energy_above_hull_meV_per_atom": 33, "magnetic_order": "none"}, "notes_on_the_results": {"notes": ["VASP then ran HSE06 on three of the defect's structures and on the perfect cell, with the atoms held. Those are the states that were stable in r²SCAN or might become so, and the hybrid hasn't tested any other charge. The valence-band top is the perfect cell's highest level, moved by r²SCAN's step from its k-point to the true top, and the gap of 6.9 eV is HSE06's by our DFT code.", "The study in r²SCAN has these doubts. At a charge of +1, but for the move of the valence-band top to HSE06's, holes are bound hardly more deeply than in the perfect crystal, if at all, and may lie on the host. So that charge isn't counted. Whether a charge more positive than 0 is stable isn't known, since that turns on an energy that this method can't give. The hybrid ran only on its structures, so a level beside a charge of +1 isn't settled here either.", "As the Fermi level rises through the gap, the defect's charge seems to go from +1 to 0, then −1. (+1/0) isn't settled, and came out 0.29 eV above the valence-band top and 6.61 eV below the conduction-band bottom. (0/−1) lies 1.80 eV above the valence-band top and 5.10 eV below the conduction-band bottom.", "Counting from the valence-band top, the study from r²SCAN's energies, in the same gap, has (+1/0) at 1.03 eV; (0/−1) at 1.96 eV. Not all of that study's levels are settled.", "At a charge of −1, it has 7 F at 2.15 to 2.35 Å, where In had 7 F at 2.02 to 2.20 Å. At a charge of 0, with one unpaired electron and 97% of the atoms' spin on two F, it has 7 F at 2.21 to 2.44 Å, where In had 7 F at 2.02 to 2.20 Å, and lies 0.4 Å off the site. At a charge of +1, with two unpaired electrons and 84% of the atoms' spin on four F, it has 7 F at 2.25 to 2.44 Å, where In had 7 F at 2.02 to 2.20 Å, and lies 0.4 Å off the site.", "At a charge of +1, HSE06 leaves a force of 1.4 eV/Å, net of any in the perfect cell, on an atom, so that state might gain up to some tenths of an eV by relaxing.", "HSE06 often makes so wide a gap too narrow, by a few tenths of an eV or, in the widest, by over 2 eV, so levels may lie further from one edge or both than is given, and one just inside the true gap may be missed."], "on_the_method": {"known_error": "This sort of defect wasn't checked systematically, but donors' levels deeper than 0.1 eV were 0.3 eV from measured ones on average, and anion vacancies' 0.5 eV."}}, "run_times": {"this_property": ["Our DFT code, r²SCAN single point (11 atoms, 60 k-points): 13 s on 4 vCPUs (Intel Xeon).", "Our DFT code, HSE06 single point (11 atoms, 36 k-points): 15 s on 16 vCPUs (AMD EPYC).", "Our DFT code, r²SCAN single point with band energies (11 atoms, 147 k-points, bands at 4 k-points): 11 s on 4 vCPUs (Intel Xeon).", "Our DFT code, r²SCAN DFPT Γ-point phonons, permittivity and Born charges with their ground state (11 atoms, 60 k-points, further k-points of its own for the field's response): 20 s on 16 vCPUs (AMD EPYC).", "pydefect, finite-size charge corrections, 11 runs: 2 to 3 s each on 4 vCPUs, summing to 26 s.", "Its runs, timed or not, include those on the perfect crystal, and the semilocal search for the defect's structures."]}}